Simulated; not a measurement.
{"formula": "TaAl3", "space_group": "I4/mmm", "property": "orbital make-up of the electronic states", "method": {"name": "r²SCAN, with Löwdin's projections of the states", "program": "our DFT code", "known_error": "In our tests on 61 crystals, our DFT code and VASP agreed within 0.05 eV on a centre and 1 point on a share nine times in ten, but another choice of orbitals often changes a share by 10 to 60% of itself, and typically moves a centre by 0.1 eV, or by 0.3 for an early metal's d and 0.7 for a metal's p."}, "notes": ["Our DFT code projects the states on free atoms' orbitals, made orthogonal by Löwdin's method, and our own script averages over energy, so counts and shares are approximate.", "A shell's centre is the mean energy of the middle 80% of its filled states, over all its element's atoms, and its marks are the means around their 10% and 90% points. Its count includes its share of the bonds, so a formally empty shell has one too.", "Energies are from the Fermi level, and states are counted down to −17 eV. A shell may have gaps between its marks, so its centre is a mean and needn't be a level. Weight in a distant band can pull a mark far out, and the centre too.", "Densities of states are of both spins, and are converged to about 5%, except beside narrow peaks and in dips. Those at the Fermi level are averaged over about 0.1 eV, so beside a steep edge they take in its tail.", "The rest of the states lies in shells that aren't named, such as most elements' outer s, or in no orbital, as between the atoms. Most metals' empty p shells aren't projected on, so their neighbours' counts and shares take in part of that weight.", "These states are calculated without spin–orbit coupling, which would split Ta 5d."], "values": {"filled_shells": {"Ta 5d": {"electrons_per_atom": 4.6, "centre_eV": -2.42, "lower_mark_eV": -5.7, "upper_mark_eV": -0.6}, "Al 3p": {"electrons_per_atom": 2.1, "centre_eV": -4.2, "lower_mark_eV": -8.4, "upper_mark_eV": -1.5}}, "states_at_the_fermi_level_per_eV_per_atom": 0.16, "mean_states_per_eV_per_atom_in_ranges_from_the_fermi_level": {"−1.5 to 0 eV": 0.36, "−0.3 to 0 eV": 0.22, "0 to 0.3 eV": 0.076, "0 to 1.5 eV": 0.35}, "shares_at_the_fermi_level_percent": {"Ta 5d": 81, "Al 3p": 13, "the rest": 6}, "states_at_the_fermi_level_per_eV_per_atom_of_its_element": {"Ta 5d": 0.51, "Al 3p": 0.026}}, "structure": {"cell": {"a": 3.836, "c": 8.504}, "sites": [["Ta", "2a", 0, 0, 0], ["Al", "2b", 0, 0, 0.5], ["Al", "4d", 0, 0.5, 0.25]], "relaxed_in": "r²SCAN", "starting_structure": "a measured one from the Crystallography Open Database"}, "ground_state": {"method": "r²SCAN", "program": "our DFT code", "energy_above_hull_meV_per_atom": 0, "magnetic_order": "none"}, "notes_on_the_results": {"notes": ["Within 1.5 eV of the Fermi level the density of states, per eV and atom and averaged over about 0.1 eV, is highest (0.74) at the upper end of that range. Within 1.5 eV of the Fermi level it is lowest (0.064) at +0.20 eV."]}, "run_times": {"this_property": ["Our DFT code, r²SCAN single point with density of states (4 atoms, 10×10×10 k-mesh, 19×19×19 k-mesh for the density of states): 9 s on 4 vCPUs (AMD EPYC)."]}}